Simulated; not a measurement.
{"formula": "Ti6Pt5Zn", "space_group": "C2/m", "property": "magnetic ground state among collinear orders", "method": {"name": "r²SCAN", "program": "dft", "known_error": "On metals with no moment on V to Ni or in an f shell in our tests, it told rightly whether a magnet has a net moment or is an antiferromagnet in 4 of 7, gave moments to 7 of 18 that have no magnetic order, and made weak magnets' moments several times too large. Its competing phases and elements may have used any of our builds. Put on one zero, their energies agreed within 0.13 meV per atom in nine of ten, but about one magnetic run in fifty ended in another state."}, "notes": ["The moments are spins alone, and a site's is that within a sphere whose radius is about 0.4 of its atom's shortest bond.", "A label such as Ti1 counts that element's sites, in the structure's order.", "The values with spin–orbit coupling rest on a further run, with no atom moved and the spins started along c. All the others leave it out.", "r²SCAN can give a metal moments that are too large, or that the real one lacks, and can choose the wrong order."], "caution": "Some of these results are doubtful; see the notes after them.", "structure": {"cell": {"a": 13.692, "b": 5.615, "c": 4.798, "beta": 91.35}, "sites": [["Ti", "4g", 0, 0.2482, 0], ["Ti", "8j", 0.1687, 0.2493, 0.6664], ["Pt", "2c", 0, 0, 0.5], ["Pt", "4i", 0.1648, 0, 0.168], ["Pt", "4i", 0.3364, 0, 0.8371], ["Zn", "2d", 0, 0.5, 0.5]], "relaxed_in": "r²SCAN", "starting_structure": "a calculated one from the Alexandria database"}, "values": {"magnetic_order": "antiferromagnetic", "kind_of_order_is_decided_in_this_method": true, "net_moment_μB_per_formula_unit": 0.0, "site_moments_μB": {"Ti1": [0.54, -0.54], "Ti2": [0.65, -0.65]}, "with_spin_orbit": {"sizes_of_spin_moments_μB": {"Ti": {"from": 0.53, "to": 0.63}}}, "without_it_on_the_same_k_points": {"sizes_of_spin_moments_μB": {"Ti": 0.6}}, "list_of_orders": [{"order": "the ground state's order (spins opposed in none of the Ti2–Ti2 pairs at 2.77 Å, none of the Ti1–Ti2 pairs at 2.84 Å and all of the Ti2–Ti2 pairs at 3.87 Å)", "energy_meV_per_magnetic_atom": -9.3}, {"order": "parallel spins", "energy_meV_per_magnetic_atom": 0}, {"order": "spins opposed in all of the Ti2–Ti2 pairs at 2.77 Å, none of the Ti1–Ti2 pairs at 2.84 Å and none of the Ti2–Ti2 pairs at 3.87 Å", "energy_meV_per_magnetic_atom": 6.3}]}, "ground_state": {"method": "r²SCAN", "program": "dft", "energy_above_hull_meV_per_atom": 36}, "notes_on_the_results": {"notes": ["By their coarse meshes of k-points, the list's energies can be several meV off.", "Spins are parallel out to 2.84 Å, and opposed in all of the Ti2–Ti2 pairs at 3.86 Å and in all of the Ti1–Ti2 pairs at 3.90 Å.", "This is the lowest state found from 18 collinear starts. The list's distances and energies, per Ti, are from rougher runs with fewer k-points, on the structure relaxed from parallel spins. With the two compared states relaxed and with the full k-points, this state lies 9.9 meV per Ti below parallel spins. The list leaves out further states, from +7.0 up."]}}